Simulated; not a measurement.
{"formula": "Mo2Sb2O11", "space_group": "R-3m", "property": "band gap under pressure", "method": {"name": "r²SCAN+rVV10, from cells of slightly less and more volume with the shape and atoms relaxed, at 0 K", "program": "dft", "known_error": "In our tests of r²SCAN on nine mostly stiff crystals without moments, the gap's dE/d ln V was on average 1.0 eV from the measured one and its dE/dP 7 meV per GPa, though a soft crystal's error per GPa can be many times that."}, "notes": ["Its molecules, chains or layers are only weakly bound to one another, so the modulus, and any slope per GPa, is rough.", "The slopes leave out spin–orbit coupling, which can change them.", "The remaining notes are on the crystal's structure and ground state.", "The gap in r²SCAN+rVV10 is typically 20 to 30% too narrow, by our tests."], "caution": "Some of these results are doubtful; see the notes after them.", "structure": {"cell": {"a": 5.604, "c": 24.797}, "sites": [["Mo", "6c", 0, 0, 0.3858], ["Sb", "6c", 0, 0, 0.1273], ["O", "6c", 0, 0, 0.3174], ["O", "9d", 0.5, 0, 0.5], ["O", "18h", 0.1592, 0.8408, 0.0756]], "relaxed_in": "r²SCAN+rVV10", "starting_structure": "a calculated one from the Open Quantum Materials Database"}, "values": {"gap_slope_with_pressure_meV_per_GPa": null, "gap_slope_with_log_volume_eV": null, "least_direct_gap_slope_with_log_volume_eV": null, "hydrostatic_bulk_modulus_GPa": 37.4}, "ground_state": {"method": "r²SCAN+rVV10", "program": "dft", "energy_above_hull_meV_per_atom": 69, "band_gap_eV": 2.81, "band_gap_with_spin_orbit_eV": 2.81, "magnetic_order": "none"}, "notes_on_the_results": {"notes": ["With 2% less and more volume (steps of 0.02 in ln V), and the shape and atoms relaxed, the pressure changes by +0.80 and −0.70 GPa, which is a bulk modulus of 37.4 GPa. Each 1% of volume changes a by 0.05% and c by 0.90%.", "The r²SCAN+rVV10 gap changes by +40 meV when squeezed and by −67 meV when stretched. Those make no single slope. The squeezed side alone gives a dE/d ln V of −2.00 eV and the stretched side −3.34, and neither counts as a result.", "The least direct gap changes by +43 meV when squeezed and by −68 meV when stretched. Those make no single slope. The squeezed side alone gives a dE/d ln V of −2.15 eV and the stretched side −3.38, and neither counts as a result."]}, "run_times": {"this_property": ["r²SCAN+rVV10 relaxation in a fixed cell, 5 runs (15 atoms, 196 k-points): from 6 s (1 step) to 14 s (5 steps) on 16 vCPUs (AMD EPYC), summing to 50 s.", "r²SCAN+rVV10 single point with band energies, 3 runs (15 atoms, 49 k-points, bands at 26 k-points): 12 to 13 s each on 4 vCPUs (AMD EPYC), summing to 37 s.", "Together these used 16 vCPU-minutes."]}}